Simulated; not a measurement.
{"formula": "Hg3GaI", "space_group": "P1", "property": "Bader charges", "method": {"name": "r²SCAN+rVV10, with Bader's analysis of the density", "program": "our DFT code", "known_error": "In our tests on over 100 crystals, our DFT code's and VASP's mean charges of an element differed by 0.01 e in the median, and by about 0.3 e at most, in perchlorates, where our DFT code's match a calculation with all the electrons."}, "notes": ["Sites are numbered by element in the order of the structure's list, and are given only where an element's atoms differ by 0.05 e or more.", "A Bader charge is not an oxidation state: in a salt it's usually smaller, and in an alloy it also counts how the atoms share the space.", "Our own script averages the atoms' charges, and gives any maximum of the density on a bond between two like atoms of a non-metal or metalloid to those atoms.", "Electrons between the atoms, as in an electride, count as an atom's unless the density has a maximum there.", "The values leave out spin–orbit coupling."], "caution": "The crystal's structure or ground state is in some doubt; see the notes after the results.", "structure": {"cell": {"a": 7.179, "b": 6.628, "c": 6.697, "alpha": 113.87, "beta": 98.11, "gamma": 98.25}, "sites": [["Hg", "1a", 0, 0, 0], ["Hg", "1a", -0.0228, 0.7166, 0.5339], ["Hg", "1a", 0.2145, 0.1126, 0.4774], ["Hg", "1a", 0.433, 1.1242, 1.1082], ["Hg", "1a", 0.6544, 0.7104, 1.0777], ["Hg", "1a", 0.8113, 1.1982, 0.4735], ["Ga", "1a", 0.556, 1.1408, 0.7264], ["Ga", "1a", 0.8403, 0.3792, 0.1087], ["I", "1a", 0.1599, 0.5369, 0.9711], ["I", "1a", 0.4894, 0.6708, 0.56]], "relaxed_in": "r²SCAN+rVV10", "starting_structure": "a calculated one from the Alexandria database"}, "values": {"mean_charges_e": {"Hg": -0.01, "Ga": 0.46, "I": -0.43}, "charges_of_unlike_sites_e": {"Hg1": -0.01, "Hg2": 0.01, "Hg3": 0.0, "Hg4": -0.02, "Hg5": 0.0, "Hg6": -0.05}, "mean_basin_volumes_Å3": {"Hg": 27.9, "Ga": 18.6, "I": 38.2}}, "ground_state": {"method": "r²SCAN+rVV10", "program": "our DFT code", "energy_above_hull_meV_per_atom": 70, "magnetic_order": "none"}, "notes_on_the_results": {"notes": ["The remaining notes are on the crystal's structure and ground state.", "The crystal's relaxation moved far from the starting structure."]}, "run_times": {"this_property": ["Our DFT code, r²SCAN+rVV10 single point with Bader charges (10 atoms, 392 k-points): 1.7 min on 16 vCPUs (Intel Xeon)."]}}